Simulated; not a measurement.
{"formula": "Ni2InGa", "space_group": "P4/mmm", "property": "relaxed structure and formation energy", "method": {"name": "r²SCAN", "program": "dft", "known_error": "On alloys and other crystals with few anions or none in our tests, it missed measured formation enthalpies by 0.05 eV per atom and volumes by 1.5% on average. Its competing phases and elements may have used any of our builds. Put on one zero, their energies agreed within 0.13 meV per atom in nine of ten, but about one magnetic run in fifty ended in another state."}, "notes": ["A learned potential took the relaxation's first steps, and DFT finished it. No distortion of lower symmetry was looked for, except any that an order of spins or orbitals brings, so the crystal may be unstable against one.", "The hull is built from a list of measured and predicted phases of these elements, in the same method. Most of those were relaxed by a learned potential and then loosely by DFT, which in a few left the potential's cell as it was.", "In our tests the cohesive energies of 22 transition metals missed by 0.4 eV per atom on average, and a compound carries its elements' errors in proportion.", "The states at the Fermi level are averaged over about 0.1 eV."], "structure": {"cell": {"a": 2.942, "c": 6.257}, "sites": [["Ni", "2g", 0, 0, 0.2855], ["In", "1c", 0.5, 0.5, 0], ["Ga", "1d", 0.5, 0.5, 0.5]], "relaxed_in": "r²SCAN", "before_relaxation": {"source": "a calculated one from the Alexandria database", "space_group": "P4/mmm", "cell": {"a": 2.987, "c": 6.313}, "sites": [["Ni", "2g", 0, 0, 0.2853], ["In", "1c", 0.5, 0.5, 0], ["Ga", "1d", 0.5, 0.5, 0.5]]}}, "values": {"formation_energy_eV_per_atom": -0.241, "energy_above_hull_meV_per_atom": 74, "cohesive_energy_eV_per_atom": 3.88, "band_gap_eV": 0.0, "states_at_fermi_level_per_eV_per_atom": 0.42, "unenhanced_sommerfeld_coefficient_mJ_per_K2_per_mol_of_atoms": 1.0, "density_g_per_cm3": 9.25, "volume_Å3_per_atom": 13.54, "magnetic_order": "none", "dimensions_of_bonding": 3, "is_polar": false, "nearest_neighbours_Å": {"Ni–Ga": 2.48, "Ni–In": 2.74}, "neighbours": {"Ni": "4 Ga at 2.48 Å, 5 Ni (1 at 2.68 and 4 at 2.94 Å) and 4 In at 2.74 Å", "In": "8 Ni at 2.74 Å and 4 In at 2.94 Å", "Ga": "8 Ni at 2.48 Å [cube]"}, "shortest_distances_of_other_pairs_Å": {"Ga–Ga": 2.94, "In–Ga": 3.13}, "lowest_mixture_of_other_formulas": [{"formula": "Ni13Ga9", "space_group": "C2/m", "share_of_atoms": 0.458, "formation_energy_eV_per_atom": -0.376, "structure_is_from": "the Materials Project"}, {"formula": "Ni2In3", "space_group": "P-3m1", "share_of_atoms": 0.417, "formation_energy_eV_per_atom": -0.223, "structure_is_from": "the Materials Project"}, {"formula": "NiGa", "space_group": "P6/mmm", "share_of_atoms": 0.125, "formation_energy_eV_per_atom": -0.402, "structure_is_by_analogy": true}], "energy_above_that_mixture_meV_per_atom": 74}, "notes_on_the_results": {"notes": ["The formation energy is relative to ferromagnetic fcc Ni, tetragonal In and α-Ga.", "Another structure of this formula, one from Alexandria in space group P6_3/mmc, lies 53 meV per atom below the crystal. That structure has a formation energy of −0.294 eV per atom and 14.2 Å³ per atom, and is listed with 8 atoms in its primitive cell. On its own mesh of k-points, that structure's gap is zero in r²SCAN.", "The NiGa in the mixture lies 41 meV per atom below a measured form, which is in space group Pm-3m (COD 1523760).", "No lower state came from starting with parallel spins."]}, "run_times": {"relaxation_and_ground_state": ["The learned potential PET-OMat, first guess at the structure, which DFT may not use (4 atoms): 8 s on 4 vCPUs (Intel Xeon).", "r²SCAN single point, 4 runs (4 atoms): from 7 s (576 k-points, light settings) to 15 s (576 k-points, spin-polarised, light settings) on 4 vCPUs (Intel Xeon), summing to 39 s.", "r²SCAN relaxation (4 atoms, 648 k-points, 5 steps): 13 s on 4 vCPUs (Intel Xeon).", "r²SCAN relaxation (4 atoms, 3,888 k-points, 7 steps): 8 s on 16 vCPUs (AMD EPYC).", "r²SCAN single point with band energies (4 atoms, 784 k-points, bands at 337 k-points): 18 s on 4 vCPUs (Intel Xeon).", "Together these used 7.3 vCPU-minutes."]}}